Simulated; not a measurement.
{"formula": "FeGe2", "space_group": "C2/m", "property": "magnetocrystalline anisotropy and orbital moments", "method": {"name": "r²SCAN with spin–orbit coupling, in the projected form, by second variation, summed by tetrahedra", "program": "dft", "known_error": "On 20 ferromagnetic metals in our tests, given their measured structures and orders, it had the measured easy direction for 16 and the anisotropy constant within a factor of two for 10, but another order can reverse its sign. r²SCAN has no unique form for spins that can tilt. On 60 random magnets with small cells, in the DFT code but with smearing, older PAW data and coarser k-meshes, the spin–orbit part in its multicollinear form, which we trust less, differed from the projected form's by a median of 21%, and had the other sign for 6. In the projected form, second variation came within 10% of self-consistent runs for 56 of the 58 of those that had both."}, "notes": ["The anisotropy is for 0 K, and includes the dipolar energy. We haven't tested the orbital moments against measurements.", "An element's sites are numbered as they come in the structure.", "The remaining notes are on the crystal's structure and ground state.", "r²SCAN puts the magnetic metals Cr, Fe and Co too low in energy beside many of their compounds, so one that has been made can seem unstable, most of all where that element is among its competing phases.", "r²SCAN can give a metal moments that are too large, or that the real one lacks, and can choose the wrong order."], "caution": "The crystal's structure or ground state is in some doubt; see the notes after the results.", "structure": {"cell": {"a": 8.659, "b": 3.275, "c": 7.21, "beta": 120.39}, "sites": [["Fe", "4i", 0.1509, 0, 0.1883], ["Ge", "4i", 0.1581, 0, 0.5495], ["Ge", "4i", 0.4034, 0, 0.1071]], "relaxed_in": "r²SCAN", "starting_structure": "a calculated one from the Alexandria database"}, "values": {"anisotropy_constant_MJ_per_m3": 0.023, "anisotropy_energy_meV_per_magnetic_atom": 0.0064, "easy_axis": "b", "hard_axis": "[1 0 0.93]", "direction_is_clear_of_the_k_point_error": false, "orbital_moments_μB": {"spins along b": {"Fe": 0.041, "Ge1": 0.0, "Ge2": 0.0}, "spins along [−0.37 0 1]": {"Fe": 0.04, "Ge1": -0.002, "Ge2": -0.003}}}, "ground_state": {"method": "r²SCAN", "program": "dft", "energy_above_hull_meV_per_atom": 166, "magnetic_order": "antiferromagnetic"}, "notes_on_the_results": {"notes": ["In the calculated order, spins are parallel out to 3.27 Å, and opposed in half of the Fe–Fe pairs at 4.21 Å and in all at 4.25 Å. The real crystal's pattern can be another.", "Spin–orbit coupling is added to the collinear state by second variation. In r²SCAN the spin moments within atomic spheres are Fe ±1.68, Ge2 ±0.04 μB.", "The easiest direction comes out as b. Spins along [−0.37 0 1] cost 0.0064 meV per magnetic atom more, and along [1 0 0.93], the hardest, 0.0473. The barrier between the first two is K = 0.0233 MJ/m³, to within about 0.0180 from the k-points and how they are summed. K is too near its error, so which direction is easier isn't settled.", "In meV per magnetic atom, the energy along [−0.37 0 1] less that along b is made of −0.0112 from spin–orbit coupling in second variation with smearing, −0.0009 from removing the smearing and +0.0185 from the dipolar fields between the atoms (without a sample's shape). Half the change in each element's spin–orbit energy is Fe −0.0149, Ge +0.0039. That splits what two elements cause together equally between them, and would add up to the first part if second order were exact.", "Orbital moments are means over a site's atoms, projected on orthogonalised (Löwdin) atomic orbitals, in second variation, and positive where parallel to the atom's spin.", "The dipolar part is summed over the spin density of the run without spin–orbit coupling. It leaves out each atom's field on itself, taking an atom to be all the points that lie nearest to it. With touching spheres as the atoms, it would be +0.0183 meV per magnetic atom, in place of +0.0185.", "In its projected form, r²SCAN sees the spin density only along the direction that is being tested, so a tilt of the spins away from that direction has no exchange field.", "The finest k-mesh has 2,200 points. The directions' energies are summed on it by tetrahedra, which have no smearing but converge more slowly with the k-mesh. The density, the spin and orbital moments and the elements' shares have a Gaussian smearing of 0.1 eV. The PAW data and the cutoff, of 561 eV, are the defaults of the DFT code.", "The remaining notes are on the crystal's structure and ground state.", "Another structure of this formula, one from the Materials Project in space group I4/mcm, lies 37 meV per atom below the crystal."]}, "run_times": {"this_property": ["r²SCAN single point (12 atoms, 275 k-points, spin-polarised): 24 s on 8 vCPUs (Intel Xeon).", "NumPy and SciPy, dipolar sum over the spin density: 4 s on 8 vCPUs (Intel Xeon).", "r²SCAN single point with force-theorem magnetic anisotropy, continued from the converged state (12 atoms, 275 k-points, 2,200-point k-mesh for the non-self-consistent bands, spin-polarised): 10 min on 8 vCPUs (Intel Xeon).", "Together these used 86 vCPU-minutes."]}}